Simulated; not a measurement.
{"material": "amorphous SiO₂/largely crystalline HfO₂ with an oxide layer of 75% Lu and 25% Dy", "family": "dipole layers between amorphous silica and largely crystalline hafnia", "design": {"dopant": "Dy", "codopant": "Lu", "share": 75}, "added_cations_1e14_per_cm2": {"Dy": 1.81, "Lu": 5.44}, "method": "Learned potentials made this structure. NEP89 quenched the two films, and PET-MAD relaxed them, and then, with every mass set to 25 u, melted the middle of the stack at 5000 K, held it at 3200 K for 4.5 ps, cooled it to 1400 K in 9 ps and then to 100 K, and relaxed it. r²SCAN in our DFT code at 500 eV (PAW, Γ point, dipole correction) then relaxed it for up to 12 steps, towards 0.12 eV/Å. Atoms tagged 0 stayed where the potentials put them, and those tagged 2 moved as one body. The undoped stacks' and crystalline oxides' values were calculated beforehand in our DFT code, with the same PAW files. A threshold shift is the vacuum step of a blank, which is the same stack with a layer of HfO₂, less this stack's. The learned potential is poor for open 4f shells, so it melted Y in place of Dy, and only the DFT relaxation tells the two apart. There Dy is trivalent, with its 4f electrons held in the core, so their levels are left out of the gap.", "check_against_measurements": "This method missed its check: for six elements, differences between mean shifts were 0.32 V off, where 0.25 was allowed and predicting no change gives 0.44. That supports a large change's direction, and not its size. The other quantities are unchecked. Measured with Dy alone, in other stacks: about −0.25 V from a 1 nm cap, of which an unknown share reached the interface (Van Elshocht et al., Journal of Vacuum Science and Technology B 27, 209, 2009). No measured shift was compared for Lu.", "limits": "There is no silicon channel, gate metal or fixed charge, and the layer was put at the interface by hand. The potentials have no explicit long-range electrostatics. PET-MAD's energies favour large dipoles more than r²SCAN's do, so it probably exaggerates differences between layers. The slab's free faces can set its gap. The melt's height is fixed by an assumed volume for each oxide, which the added thickness mostly repeats.", "note": "This is one small glass. Its step scatters from glass to glass by 0.6 to 1.2 V, depending on the layer, so only the mean of many is a prediction. A state's shares are as our DFT code divides it among the atoms, and another division would give other shares.", "caution": "Some of these results are doubtful; see the notes after them.", "zero_of_the_shifts": "The blank only adds HfO₂ to HfO₂, which should shift nothing, yet its vacuum step lies 0.26 ± 0.05 V from that of the stack with no layer, for an unknown cause. So the zero of these shifts is unsure by about that much, and those from the blank were mostly more negative than the measured ones.", "threshold_shift_of_all_cells_V": {"mean": -0.384, "standard_error": 0.072, "cells": 127, "mean_from_the_stack_with_no_layer": -0.117}, "r2SCAN": {"vacuum_step_hafnia_less_silica_eV": -0.519, "slab_gap_eV": 4.216, "highest_filled_state_shares": {"Si": 0.01, "O": 0.92, "Hf": 0.04, "Lu": 0.02, "Dy": 0.02}, "lowest_empty_state_shares": {"Si": 0.18, "O": 0.62, "Hf": 0.13, "Lu": 0.07, "Dy": 0.01}, "threshold_shift_V": -1.347, "largest_force_left_eV_per_angstrom": 0.064, "dopants": {"Dy": {"effective_coordination_number": 5.07, "oxygen_bond_angstrom": 2.262, "share_of_its_oxygens_on_Si": 0.4, "share_of_its_oxygens_on_Hf": 0.4}, "Lu": {"effective_coordination_number": 5.02, "oxygen_bond_angstrom": 2.193, "share_of_its_oxygens_on_Si": 0.69, "share_of_its_oxygens_on_Hf": 0.38}}, "Si_O_Si_bridges": 37, "oxygens_on_one_Si": 21, "O_O_bonds": 0}, "structure_from_the_learned_potentials": {"cell_angstrom": [10.5, 10.5, 29.0], "elements": "Si O O O O Si O Si O O O O O O O O Si O O O O Si Si O Si Si Si Si O O O O O O O O O Si O O O Si Si O O O Si O Si Si Si Si O O Si O O O O O O O Si Si O O Si Si O Si O O O O O O O Hf O O O O O O Hf Hf Hf Hf Hf Hf Hf O O Hf Hf Hf Hf Hf Hf Hf Hf Hf Hf O O O O O Hf O O O Hf O O Hf O O O O O O O O O O O O O Hf O O Hf O O O O O Hf O O O O O O Lu Dy Lu O Lu O O Dy O O Lu O O O O O Lu Lu O", "tags": "00000110011001011111111110001000100000011011111001110100100101001111111022111212111212111222212111111221221221112122111222122212221122221112211211111111111111111111", "positions_angstrom": [[9.438, 1.567, 7.312], [3.667, 6.087, 7.471], [10.252, 8.343, 5.691], [7.912, 2.169, 7.465], [0.241, 3.894, 8.593], [9.816, 9.214, 13.485], [1.944, 0.687, 16.394], [0.986, 3.529, 7.219], [6.335, 0.138, 7.226], [7.675, 7.593, 10.439], [5.731, 3.526, 13.483], [3.45, 8.221, 8.994], [4.907, 9.695, 5.334], [4.996, 0.131, 11.164], [9.073, 8.654, 8.191], [2.917, 7.432, 11.635], [3.112, 6.289, 10.497], [0.299, 8.056, 13.924], [1.68, 6.083, 9.587], [3.582, 8.04, 14.284], [3.09, 4.889, 11.366], [7.507, 7.623, 12.092], [4.784, 3.488, 14.817], [10.076, 1.899, 11.18], [0.211, 5.41, 9.522], [6.342, 1.71, 7.581], [2.511, 9.424, 8.404], [1.383, 8.343, 5.895], [1.885, 2.79, 10.196], [2.467, 2.821, 7.342], [5.47, 8.047, 7.275], [5.261, 2.635, 6.765], [1.027, 2.058, 14.285], [9.355, 0.16, 6.531], [1.267, 4.969, 6.545], [10.402, 2.577, 6.456], [9.43, 6.233, 8.931], [3.481, 10.419, 5.746], [10.253, 1.352, 8.706], [1.98, 10.2, 9.667], [4.6, 6.318, 9.702], [2.72, 5.62, 6.225], [8.007, 7.668, 17.332], [10.375, 4.438, 10.784], [6.124, 1.683, 9.185], [6.839, 1.911, 11.772], [3.087, 3.26, 11.2], [7.583, 8.795, 5.946], [6.082, 9.27, 6.411], [5.584, 1.538, 10.708], [7.109, 2.773, 13.111], [9.054, 7.717, 9.54], [2.229, 6.995, 5.461], [5.978, 7.854, 12.605], [9.071, 9.065, 6.602], [2.196, 9.582, 5.176], [4.518, 2.772, 10.703], [1.453, 8.596, 7.501], [3.56, 4.339, 5.558], [8.068, 6.241, 12.786], [3.37, 10.364, 7.386], [10.183, 8.296, 10.476], [4.518, 7.212, 8.283], [3.714, 2.834, 6.245], [8.427, 8.789, 12.717], [6.958, 3.955, 18.042], [2.546, 1.701, 13.924], [8.87, 5.112, 13.632], [9.265, 10.255, 14.629], [0.263, 2.908, 10.151], [8.461, 3.7, 12.838], [3.457, 1.497, 5.315], [0.289, 9.892, 21.798], [3.794, 2.118, 22.006], [10.438, 5.299, 13.975], [9.015, 0.74, 19.983], [5.584, 8.704, 20.087], [7.292, 0.646, 23.386], [5.597, 3.394, 20.104], [7.288, 9.892, 21.799], [3.024, 0.162, 13.688], [8.257, 4.902, 15.15], [2.043, 3.635, 20.131], [5.54, 7.053, 23.817], [7.172, 4.941, 19.721], [3.792, 0.644, 23.385], [5.694, 2.267, 18.2], [7.58, 10.021, 19.73], [2.325, 2.012, 17.678], [2.041, 8.483, 22.282], [9.041, 3.236, 22.302], [9.039, 4.61, 23.771], [2.042, 1.796, 23.822], [0.22, 7.774, 19.25], [5.541, 8.483, 22.282], [0.479, 0.277, 19.755], [3.192, 5.329, 16.716], [4.097, 10.196, 19.51], [7.876, 3.272, 16.365], [3.812, 4.554, 19.779], [5.053, 7.285, 18.584], [7.29, 5.902, 23.396], [3.79, 5.903, 23.396], [5.409, 5.91, 20.052], [9.04, 7.052, 23.817], [5.539, 9.857, 23.749], [7.649, 9.21, 17.835], [2.038, 4.61, 23.771], [5.542, 3.235, 22.303], [4.244, 0.956, 17.675], [1.82, 6.428, 15.89], [4.911, 6.64, 16.682], [0.29, 5.902, 23.395], [7.177, 6.703, 18.395], [3.789, 4.643, 21.817], [0.292, 0.646, 23.385], [5.904, 0.738, 19.581], [7.336, 1.445, 17.18], [0.49, 5.829, 18.789], [0.29, 4.644, 21.815], [5.54, 4.611, 23.77], [7.291, 4.644, 21.816], [1.659, 3.98, 17.095], [0.291, 2.121, 22.006], [9.044, 9.855, 23.75], [2.039, 7.052, 23.815], [3.918, 8.886, 18.029], [3.791, 7.366, 22.0], [0.29, 7.366, 21.998], [9.041, 8.482, 22.282], [9.013, 8.4, 20.172], [8.913, 3.854, 20.136], [2.043, 3.235, 22.302], [9.042, 1.795, 23.824], [7.29, 7.366, 21.999], [7.293, 2.12, 22.007], [3.997, 3.539, 18.006], [2.472, 0.857, 19.554], [0.159, 3.923, 19.174], [5.544, 1.795, 23.824], [2.042, 9.857, 23.75], [5.596, 9.608, 15.185], [9.502, 3.879, 17.347], [3.786, 9.891, 21.797], [3.996, 4.905, 14.861], [10.422, 5.525, 16.329], [3.485, 9.816, 15.877], [4.09, 9.172, 12.39], [7.749, 1.981, 14.429], [7.481, 10.234, 15.823], [2.816, 2.638, 12.627], [7.51, 7.796, 15.804], [1.876, 6.708, 13.67], [1.824, 8.614, 20.183], [5.786, 3.23, 16.047], [0.091, 10.348, 10.36], [0.488, 1.986, 18.616], [9.557, 7.266, 17.365], [3.668, 2.312, 14.988], [0.068, 10.27, 12.487], [0.238, 9.518, 18.329], [5.619, 7.469, 14.807], [9.829, 1.585, 13.357], [3.316, 6.128, 18.644]]}, "structure_after_r2SCAN": {"cell_angstrom": [10.5, 10.5, 29.0], "elements": "Si O O O O Si O Si O O O O O O O O Si O O O O Si Si O Si Si Si Si O O O O O O O O O Si O O O Si Si O O O Si O Si Si Si Si O O Si O O O O O O O Si Si O O Si Si O Si O O O O O O O Hf O O O O O O Hf Hf Hf Hf Hf Hf Hf O O Hf Hf Hf Hf Hf Hf Hf Hf Hf Hf O O O O O Hf O O O Hf O O Hf O O O O O O O O O O O O O Hf O O Hf O O O O O Hf O O O O O O Lu Dy Lu O Lu O O Dy O O Lu O O O O O Lu Lu O", "tags": "00000110011001011111111110001000100000011011111001110100100101001111111022111212111212111222212111111221221221112122111222122212221122221112211211111111111111111111", "positions_angstrom": [[9.438, 1.567, 7.312], [3.667, 6.087, 7.471], [10.252, 8.343, 5.691], [7.912, 2.169, 7.465], [0.241, 3.894, 8.593], [9.624, 9.211, 13.395], [1.678, 0.688, 16.165], [0.986, 3.529, 7.219], [6.335, 0.138, 7.226], [7.585, 7.612, 10.325], [5.533, 3.492, 13.319], [3.45, 8.221, 8.994], [4.907, 9.695, 5.334], [4.842, 0.132, 11.035], [9.073, 8.654, 8.191], [2.794, 7.404, 11.547], [3.081, 6.266, 10.44], [0.097, 8.041, 13.809], [1.678, 6.069, 9.49], [3.36, 8.05, 14.144], [3.047, 4.87, 11.294], [7.336, 7.63, 11.969], [4.557, 3.456, 14.636], [9.985, 1.924, 11.13], [0.209, 5.41, 9.499], [6.342, 1.71, 7.581], [2.511, 9.424, 8.404], [1.383, 8.343, 5.895], [1.847, 2.752, 10.159], [2.467, 2.821, 7.342], [5.47, 8.047, 7.275], [5.261, 2.635, 6.765], [0.874, 2.16, 14.075], [9.355, 0.16, 6.531], [1.267, 4.969, 6.545], [10.402, 2.577, 6.456], [9.43, 6.233, 8.931], [3.481, 10.419, 5.746], [10.253, 1.352, 8.706], [1.952, 10.167, 9.678], [4.593, 6.314, 9.692], [2.72, 5.62, 6.225], [7.769, 7.669, 17.121], [10.4, 4.468, 10.785], [6.132, 1.664, 9.166], [6.724, 1.825, 11.72], [3.062, 3.253, 11.123], [7.583, 8.795, 5.946], [6.082, 9.27, 6.411], [5.495, 1.52, 10.638], [6.936, 2.765, 13.005], [9.016, 7.704, 9.527], [2.229, 6.995, 5.461], [5.794, 7.854, 12.424], [9.071, 9.065, 6.602], [2.196, 9.582, 5.176], [4.479, 2.79, 10.571], [1.453, 8.596, 7.501], [3.56, 4.339, 5.558], [7.878, 6.235, 12.633], [3.37, 10.364, 7.386], [10.13, 8.268, 10.487], [4.518, 7.212, 8.283], [3.714, 2.834, 6.245], [8.23, 8.801, 12.622], [6.702, 3.927, 17.875], [2.376, 1.69, 13.794], [8.673, 5.113, 13.49], [9.084, 10.26, 14.532], [0.238, 2.927, 10.155], [8.267, 3.7, 12.696], [3.457, 1.497, 5.315], [0.016, 9.886, 21.571], [3.52, 2.112, 21.779], [10.237, 5.305, 13.819], [8.724, 0.748, 19.766], [5.299, 8.681, 19.865], [7.018, 0.639, 23.16], [5.324, 3.383, 19.899], [7.014, 9.885, 21.573], [2.778, 0.146, 13.517], [8.04, 4.895, 14.992], [1.793, 3.618, 19.915], [5.266, 7.046, 23.591], [6.921, 4.94, 19.515], [3.518, 0.638, 23.159], [5.419, 2.246, 18.014], [7.294, 10.032, 19.514], [2.057, 2.004, 17.457], [1.767, 8.477, 22.056], [8.767, 3.23, 22.075], [8.765, 4.604, 23.545], [1.768, 1.789, 23.595], [-0.037, 7.777, 19.044], [5.267, 8.476, 22.055], [0.187, 0.292, 19.535], [2.97, 5.29, 16.509], [3.801, 10.161, 19.286], [7.635, 3.279, 16.228], [3.557, 4.547, 19.56], [4.808, 7.262, 18.355], [7.016, 5.896, 23.17], [3.516, 5.896, 23.17], [5.158, 5.898, 19.826], [8.766, 7.045, 23.591], [5.265, 9.85, 23.522], [7.376, 9.2, 17.626], [1.765, 4.604, 23.544], [5.268, 3.228, 22.076], [3.964, 0.932, 17.48], [1.612, 6.43, 15.729], [4.702, 6.572, 16.457], [0.016, 5.895, 23.169], [6.94, 6.686, 18.164], [3.515, 4.636, 21.59], [0.018, 0.639, 23.159], [5.607, 0.715, 19.386], [7.067, 1.439, 17.014], [0.246, 5.823, 18.594], [0.016, 4.637, 21.589], [5.266, 4.604, 23.544], [7.017, 4.638, 21.589], [1.403, 3.977, 16.88], [0.017, 2.114, 21.78], [8.77, 9.849, 23.524], [1.766, 7.045, 23.589], [3.674, 8.856, 17.783], [3.517, 7.36, 21.774], [0.016, 7.359, 21.772], [8.767, 8.475, 22.056], [8.746, 8.4, 19.952], [8.649, 3.849, 19.931], [1.769, 3.228, 22.076], [8.768, 1.788, 23.597], [7.016, 7.359, 21.773], [7.019, 2.114, 21.781], [3.735, 3.527, 17.792], [2.19, 0.838, 19.34], [-0.092, 3.92, 18.998], [5.27, 1.789, 23.598], [1.768, 9.851, 23.524], [5.361, 9.627, 14.974], [9.258, 3.887, 17.186], [3.512, 9.884, 21.571], [3.698, 4.829, 14.631], [10.214, 5.516, 16.168], [3.251, 9.814, 15.708], [3.889, 9.196, 12.255], [7.551, 1.983, 14.329], [7.24, 10.259, 15.634], [2.831, 2.617, 12.544], [7.297, 7.805, 15.585], [1.681, 6.697, 13.538], [1.585, 8.591, 19.96], [5.555, 3.276, 15.875], [0.025, 10.337, 10.31], [0.219, 1.989, 18.392], [9.319, 7.273, 17.172], [3.505, 2.225, 14.89], [-0.118, 10.277, 12.414], [-0.022, 9.523, 18.117], [5.398, 7.48, 14.626], [9.64, 1.591, 13.274], [3.075, 6.115, 18.419]]}, "notes_on_the_results": {"known_limit": "Where our DFT code holds a lanthanide's 4f shell in the core, it uses pslibrary's PAW files with an added f projector. That projector was set by agreement with VASP, so a repeat in VASP isn't wholly independent. "}, "run_times": ["melt and quench of 2 cells with the learned potential PET-MAD, 64 runs (164 atoms): 2,667 to 5,602 s each on 4 vCPUs (AMD EPYC, Intel Xeon).", "r²SCAN relaxation in our DFT code, 127 runs (164 atoms): 112 to 2,844 s each on 16 vCPUs (AMD EPYC, Intel Xeon).", "HSE06 single point in our DFT code, 4 runs (164 atoms): 563 to 2,771 s each on 16 vCPUs (AMD EPYC, Intel Xeon)."]}